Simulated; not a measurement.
{"formula": "ZnInF3", "space_group": "Pm-3m", "property": "lattice thermal conductivity", "of": {"temperature_K": 600}, "method": {"name": "the phonons' Boltzmann equation with three-phonon, four-phonon and isotope scattering, and wave-like tunnelling between branches, on forces from r²SCAN", "program": "The DFT code, phono3py 4.13 and FourPhonon 1.3, with our own scripts for the force constants", "known_error": "In our tests near 300 K, some in PBEsol, crystals that were too anharmonic for this method or had imaginary modes came out at 0.3 to 4 times the measured value."}, "notes": ["The crystal is taken as perfectly ordered, and any mixing of its elements on one kind of site, as in a solid solution, would usually lower the conductivity, and greatly if their masses differ widely.", "Wavevectors q are in the reciprocal axes of the conventional cell.", "The remaining notes are on the crystal's structure and ground state.", "The gap of a halide in r²SCAN is typically 25 to 35% too narrow, by our tests."], "caution": "Some of these results are doubtful; see the notes after them.", "values": {"conductivity_W_per_m_K": null}, "structure": {"cell": {"a": 4.116}, "sites": [["Zn", "1a", 0, 0, 0], ["In", "1b", 0.5, 0.5, 0.5], ["F", "3d", 0.5, 0, 0]], "relaxed_in": "r²SCAN", "starting_structure": "a calculated one from the Alexandria database"}, "ground_state": {"method": "r²SCAN", "program": "dft", "energy_above_hull_meV_per_atom": 68, "magnetic_order": "none"}, "notes_on_the_results": {"notes": ["The conductivity isn't settled, since in displacements as large as thermal motion's at 600 K the cubic forces are 31.4% of the harmonic ones, and we trust force constants of the lattice at rest only up to 30%. The fitted force constants give no imaginary phonon.", "Its phonons' widths are on average 62.5% of their frequencies, counting none as over 100%, where we trust this perturbation theory only up to 8%. Without four-phonon scattering, whose calculated rates are unsure once they are so high, the mean width would be 19.9%. The solution itself came to 0.97 W/(m K), as a mean over directions. That and the figures below may be far off, and count as no values. In our tests, crystals that were too anharmonic mostly came out at 0.4 to 0.9 times their measured conductivities, but CuI at 4 times. The force constants were fitted to the forces in 74 randomly displaced supercells, with Born charges found by perturbation theory with r²SCAN.", "The heat capacity is 2.91 MJ/(m³ K). In displacements as large as classical thermal motion's, the cubic forces are 31% of the harmonic ones. The strongest bonds set that figure, which says little of a loosely held atom. Over all the modes, most of which carry little heat, the phonons' widths are on average 62.5% of their frequencies, and would be 19.9% without four-phonon scattering. Four-phonon collisions make 48% of the scattering of those that carry the heat.", "Half of the heat is carried by phonons below 186 cm⁻¹, and nine tenths below 328, in a spectrum that reaches 472. Half is carried by free paths of over 0.16 nm, in modes that hold 16% of the heat capacity. Half is carried by phonons that are faster than 2.3 km/s, and half by those that live longer than 0.08 ps. These medians follow whichever modes still carry the heat, so more scattering can raise them.", "By frequency, in steps of 50 cm⁻¹ from zero, the shares of the heat are 5, 12, 15, 26, 12, 14, 10 and 1%, with 4% above 400. By branch, counted from the lowest at each wavevector, the first 6 carry 1, 1, 3, 6, 12 and 5%, and the other 9 together 72%.", "These are the 8 modes with the largest shares of the heat on this mesh of 2,197 wavevectors, each with its number of equivalent wavevectors, its frequency, speed and lifetime, and their joint share: branch 5 at q = (1/13, 0, 0), ×6, 28 cm⁻¹, 4.3 km/s, 0.36 ps, 1.2%; branch 5 at q = (1/13, 1/13, 0), ×12, 39 cm⁻¹, 4.1 km/s, 0.21 ps, 1.1%; branch 10 at q = (6/13, 4/13, 3/13), ×48, 187 cm⁻¹, 2.6 km/s, 0.14 ps, 0.8%; branch 9 at q = (6/13, 5/13, 4/13), ×48, 182 cm⁻¹, 2.9 km/s, 0.11 ps, 0.8%; branch 10 at q = (5/13, 4/13, 3/13), ×48, 185 cm⁻¹, 2.6 km/s, 0.14 ps, 0.8%; branch 12 at q = (5/13, 4/13, 3/13), ×48, 237 cm⁻¹, 3.2 km/s, 0.09 ps, 0.8%; branch 12 at q = (6/13, 4/13, 3/13), ×48, 234 cm⁻¹, 3.2 km/s, 0.08 ps, 0.8%; branch 10 at q = (6/13, 4/13, 2/13), ×48, 189 cm⁻¹, 2.5 km/s, 0.14 ps, 0.7%. The modes nearest Γ also stand for the longer waves that the mesh misses, so their shares, and those of the lowest frequencies, depend on the mesh. The four-phonon rates are sampled at random, so the lifetime and share of a mode that is scattered mostly that way can be far off.", "It would be 35% higher without four-phonon scattering, the same with one isotope of each element, and the same by relaxation times. Tunnelling between modes gives 83% of it, or 0.81 W/(m K), which is left out of the shares of the heat above. In grains of 100 nm, whose walls scatter every phonon, it is 0.97 W/(m K), or 100% as much. That includes 0.81 W/(m K) of tunnelling, which was calculated again with the walls' scattering added to the modes' widths. Of the heat in those grains, tunnelling aside, half is carried below 186 cm⁻¹ and nine tenths below 328, and the lowest three branches carry 5%. Tunnelling isn't calculated again for the mean values without four-phonon scattering and with one isotope of each element, but is held at 0.81 W/(m K).", "By the fitted force constants, the lowest optical mode at Γ is 11 cm⁻¹, with 52% of its kinetic energy on F and 43% on In; and the lowest mode of the waves that double the cell, at X, is 32 cm⁻¹, moving the atoms mostly across the wavevector, with 98% of its kinetic energy on In. Under 40 cm⁻¹ the fit can be off by tens of cm⁻¹, and can hide a weak instability. A mode can be low because its atoms are heavy, so these shares needn't show which atom is held most loosely.", "At 600 K its phonons are strongly damped. Heat then also shifts their frequencies, which is left out, and can change the value by a third or more.", "In its harmonic spectrum, by frozen waves, a mode at Γ or on the zone's boundary is too soft, beside the calculation's noise, to be sure of its frequency or that it's real."]}, "run_times": {"this_property": ["Drawing of randomly displaced supercells: 1 s on 4 vCPUs (AMD EPYC).", "r²SCAN single point, 78 runs: from 4 s (20 atoms, 2×2×2 k-mesh) to 26 s (30 atoms, 18 k-points) on 4 vCPUs, summing to 16 min.", "r²SCAN DFPT permittivity and Born charges with their ground state (5 atoms, 128 k-points, further k-points of its own for the field's response): 25 s on 4 vCPUs (Intel Xeon).", "phono3py and FourPhonon, phonon Boltzmann transport with three-phonon scattering and randomly sampled four-phonon processes, after a fit of force constants to given forces (5 atoms, 2,197 three-phonon q-points): 81 s on 16 vCPUs (AMD EPYC).", "Together these used 89 vCPU-minutes."]}}